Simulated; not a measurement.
{"formula": "SrYAgTe3", "space_group": "P2_1/m", "property": "electric field gradients and quadrupole couplings", "method": {"name": "r²SCAN+rVV10", "program": "dft", "known_error": "In our tests on 74 crystals, 83 quadrupole couplings of various elements lay typically 10% from the measured ones, and within 25% four times in five, though small ones can be far off."}, "notes": ["The gradients are for atoms at rest. Vzz is the tensor's principal value of largest size. A coupling is the size of eQVzz/h, for the isotope's tabulated quadrupole moment Q (Stone, IAEA, INDC(NDS)-0833, 2021). A site's number counts its element's sites in the structure's order.", "Spin–orbit coupling is left out, which can move the gradients at and beside Te. In our tests it moved some heavy elements' by next to nothing, and Bi's in Bi₂Se₃ by over half.", "The remaining notes are on the crystal's structure and ground state.", "r²SCAN+rVV10 puts Cu's and Ag's filled d levels too high, so such a compound's gap is typically 0.6 to 1.1 eV too narrow, and can close.", "With spin–orbit coupling a gap in r²SCAN+rVV10 is usually too narrow, so it needn't be nearer the real one than the gap without."], "caution": "The crystal's structure or ground state is in some doubt; see the notes after the results.", "values": {"sites": {"Ag": {"Vzz_1e21_V_per_m2": 1.64, "asymmetry": 0.24}, "Sr": {"Vzz_1e21_V_per_m2": -2.21, "asymmetry": 0.37, "Vzz_axis": "along b", "isotope": "87Sr", "quadrupole_coupling_size_MHz": 16.3, "highest_NQR_line_MHz": 2.68}, "Y": {"Vzz_1e21_V_per_m2": -1.82, "asymmetry": 0.44}, "Te1": {"Vzz_1e21_V_per_m2": 12.4, "asymmetry": 0.26}, "Te2": {"Vzz_1e21_V_per_m2": -3.93, "asymmetry": 0.2}, "Te3": {"Vzz_1e21_V_per_m2": 19.3, "asymmetry": 0.79}}}, "structure": {"cell": {"a": 8.887, "b": 4.399, "c": 9.931, "beta": 104.14}, "sites": [["Ag", "2e", 0.0811, 0.25, 0.082], ["Sr", "2e", 0.1962, 0.25, 0.751], ["Y", "2e", 0.6774, 0.25, 0.6661], ["Te", "2e", 0.0929, 0.25, 0.3694], ["Te", "2e", 0.5668, 0.25, 0.3434], ["Te", "2e", 0.7408, 0.25, 0.9816]], "relaxed_in": "r²SCAN+rVV10", "starting_structure": "a calculated one from the Open Quantum Materials Database"}, "ground_state": {"method": "r²SCAN+rVV10", "program": "dft", "energy_above_hull_meV_per_atom": 0, "magnetic_order": "none"}, "notes_on_the_results": {"notes": ["The remaining notes are on the crystal's structure and ground state.", "The crystal's relaxation moved far from the starting structure."]}, "run_times": {"this_property": ["r²SCAN+rVV10 single point with electric field gradients (12 atoms, 100 k-points): 13 s on 16 vCPUs (AMD EPYC)."]}}